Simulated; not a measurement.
{"formula": "CsCrO3(OH)", "space_group": "P2_1/c", "property": "spin–orbit splittings at the band edges", "method": {"name": "r²SCAN with spin–orbit coupling", "program": "dft", "known_error": "In our tests on 11 semiconductors with no atom heavier than tellurium, r²SCAN's split-off energies were typically 5% under the measured ones (in Carrier and Wei, arXiv:cond-mat/0403409), while its gaps are usually too narrow, and its spin splittings have had only one test against measurement (Sakano et al., arXiv:1205.3005)."}, "notes": ["The bands, and so the gap, were made self-consistent with spin–orbit coupling, with no atom moved.", "The crystal has an inversion, which with time reversal keeps every level twofold, so no band's spins are split.", "Coordinates of k are in the reciprocal axes of the conventional cell.", "The remaining notes are on the crystal's structure and ground state.", "In a chromate or an alkali metal's vanadate, the gap in r²SCAN can be too wide, as four were by 15 to 23% in our tests."], "structure": {"cell": {"a": 7.811, "b": 8.449, "c": 7.838, "beta": 110.7}, "sites": [["Cs", "4e", 0.2112, 0.1364, 0.2061], ["Cr", "4e", 0.2671, 0.631, 0.2454], ["O", "4e", 0.1155, 0.7372, 0.6503], ["O", "4e", 0.1768, 0.0112, 0.8198], ["O", "4e", 0.3532, 0.5513, 0.0842], ["O", "4e", 0.4348, 0.7116, 0.41], ["H", "4e", 0.3838, 0.6372, 1.012]], "relaxed_in": "r²SCAN", "starting_structure": "a calculated one from the Open Quantum Materials Database"}, "values": {"r²SCAN_gap_without_the_coupling_eV": 3.15, "r²SCAN_gap_with_the_coupling_eV": 3.15, "valence_top_at": "zone-boundary point k = (0.5, 0.5, 0)", "conduction_bottom_at": "Γ", "valence_spin_splitting_meV": 0, "valence_spin_splitting_coefficient_α_eV_Å": 0, "conduction_spin_splitting_meV": 0, "conduction_spin_splitting_coefficient_α_eV_Å": 0}, "ground_state": {"method": "r²SCAN", "program": "dft", "energy_above_hull_meV_per_atom": 22, "magnetic_order": "none"}, "notes_on_the_results": {"notes": ["Without the coupling, neither edge is a threefold level that lies clear of the other bands, so no split-off energy is given."]}, "run_times": {"this_property": ["r²SCAN+SOC single point with band energies (28 atoms, 3×3×3 k-mesh, with a search for the band edges over many further k-points): 71 s on 16 vCPUs (Intel Xeon)."]}}